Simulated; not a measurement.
{"material": "ScZn₁₂ on α-Ga₂O₃(0001)", "family": "contacts to zinc oxide and gallium oxide", "design": {"semiconductor": "alpha-Ga2O3", "face": "(0001)", "contact": "ScZn12"}, "name": "ScZn₁₂ on α-Ga₂O₃(0001)", "semiconductor": "alpha-Ga2O3", "semiconductor_face": "(0001)", "contact": "ScZn12", "contact_structure": "relaxed from COD 1527690", "contact_space_group": "I4/mmm", "spin": "none, so any magnetic order is left out", "terminating_element": null, "segregated_element": null, "method": "Periodic cells of alternating semiconductor and contact, each with two interfaces and its own orientation of the contact, which takes the strain. The learned potential PET-MAD chose each cell's endings and arrangement. Our DFT code then relaxed all but the semiconductor's middle in r²SCAN (PAW, 480 eV). A barrier joins r²SCAN's Fermi level to the bulk's HSE06 band edges through the electrostatic potential in that middle, with spin–orbit coupling in the valence edge. It and the interface energy are means of the cell's two interfaces. The interface energy is against the bulk semiconductor and the strained contact, whose strain energy is the learned potential's, at the chemical potentials given, which are in the middle of any range that is left free, and against the pure element for any added atoms. That with no reservoir has each cell at the potentials that favour it least, of those that the two crystals allow. A relaxation has settled once its forces are under 0.12 eV/Å and the next step promises under 0.03 eV, or once they are under 0.35 eV/Å and two steps have gained under 0.03 eV.", "check_against_measurements": {"summary": "This method failed its comparison with measurements on such contacts. Against published electron barriers of 28 contacts on ZnO and β-Ga₂O₃, it was 0.57 eV off (root mean square), and 0.28 eV too low on average. The difference between two contacts was 0.75 eV off, which is worse than the 0.25 eV of predicting none, as it makes barriers vary with the metal far more than measured ones do. Compounds and interface energies are unchecked. That comparison came before the search was made to favour stoichiometric faces, and a rerun of most of its cases was still worse than predicting none. The calculated gaps of ZnO and β-Ga₂O₃ are only 2.50 and 4.19 eV, against a measured 3.35 (as quoted in Allen's thesis, University of Canterbury, 2008) and 4.88 (as quoted by Mock et al., Physical Review B 96, 245205, 2017), so hole barriers are probably too low. So these values are this method's, and aren't known to be a real contact's.", "properties": {}}, "notes": ["every interface is clean and at 0 K; the search lets the outer 3 to 4 Å of each crystal mix, which for a reactive metal can take up most or all of the contact, as that may be only 11 Å thick", "the search is short and can miss the lowest arrangement, and the barriers have no image lowering or band bending", "the k-mesh is shifted to leave out the zone's centre, so states at a band's very edge aren't sampled; a negative barrier means that the Fermi level lies in the band, and its size is rough", "VASP supplied the band edges' small steps from the k-mesh to the true extrema, and the spin–orbit shift", "in choosing the cells, any more or less O than a stoichiometric face has was priced at whichever end of the semiconductor's range of chemical potentials favours it least"], "caution": "Some of these results are doubtful; see the notes after them.", "electron_barrier_eV": 0.35, "hole_barrier_eV": 4.28, "hse06_band_gap_eV": 4.62, "interface_energy_J_per_m2": -2.85, "interface_energy_with_no_reservoir_J_per_m2": 0.34, "values_are": "means over the cells", "cells_without_a_result": 0, "barrier_standard_error_eV": 1.62, "barrier_standard_error_is": "from the difference between a cell's two interfaces", "chemical_potentials_against_the_elements_eV": {"Ga": -2.59, "O": -1.72, "Sc": -1.1, "Zn": -0.09}, "cells": [{"contact_face": "(100)", "contact_strains_percent": [-0.3, -2.1], "area_angstrom2": 43.0, "formula": "Ga31O54Sc7Zn38", "electron_barrier_eV": 0.35, "hole_barrier_eV": 4.28, "interface_energy_J_per_m2": -2.85, "rough_electron_barriers_at_the_semiconductors_upper_and_lower_faces_from_the_field_in_its_middle_eV": [-1.27, 1.96], "depth_of_the_deepest_atom_whose_bonding_differs_from_the_bulks_angstrom": 5.1, "k_mesh": [6, 4, 1], "largest_force_eV_per_angstrom": 0.055, "relaxation_settled": true, "thickest_mixed_layer_angstrom": 0.9, "contact_atoms": 45, "contact_atoms_over_3.6_angstrom_from_the_semiconductors": 27, "structure_from_the_learned_potential": {"lattice_angstrom": [[4.984, 0.0, 0.0], [0.0, 8.633, 0.0], [2.388, 4.111, 34.934]], "species": ["Zn", "Zn", "Zn", "Zn", "Zn", "Zn", "Zn", "Zn", "Sc", "Zn", "Zn", "O", "O", "O", "O", "O", "O", "Sc", "Ga", "Ga", "Ga", "O", "O", "O", "O", "O", "O", "Ga", "Ga", "Ga", "Ga", "O", "O", "O", "O", "O", "O", "Ga", "Ga", "Ga", "Ga", "O", "O", "O", "O", "O", "O", "Ga", "Ga", "Ga", "Ga", "O", "O", "O", "O", "O", "O", "Ga", "Ga", "Ga", "Ga", "O", "O", "O", "O", "O", "O", "Ga", "Ga", "Ga", "Ga", "O", "O", "O", "O", "O", "O", "Ga", "Ga", "Ga", "Ga", "O", "O", "O", "O", "O", "O", "Ga", "Ga", "Ga", "Ga", "O", "Sc", "O", "O", "O", "O", "O", "Sc", "Sc", "Zn", "Zn", "Zn", "Zn", "Zn", "Zn", "Zn", "Zn", "Zn", "Zn", "Zn", "Zn", "Zn", "Zn", "Sc", "Zn", "Zn", "Zn", "Zn", "Zn", "Zn", "Zn", "Zn", "Zn", "Zn", "Zn", "Zn", "Sc", "Zn", "Zn"], "cartesian_positions_angstrom": [[-0.004, 5.57, -13.266], [0.035, 1.266, -12.652], [3.718, 7.832, -12.304], [1.277, 7.797, -12.276], [3.734, 3.358, -12.156], [2.501, 5.587, -12.221], [1.277, 3.367, -12.147], [2.502, 1.579, -10.533], [0.009, 5.671, -10.314], [2.452, 7.235, -9.893], [0.024, 2.862, -9.767], [1.711, 0.231, -9.242], [3.953, 1.435, -9.135], [4.231, 7.068, -9.201], [1.522, 5.708, -9.023], [1.781, 2.822, -8.995], [4.174, 4.466, -8.978], [0.01, 0.018, -8.232], [2.489, 4.322, -8.113], [2.499, 1.483, -7.666], [4.987, 5.716, -7.476], [3.411, 0.016, -6.763], [3.269, 3.011, -6.74], [3.244, 5.652, -6.752], [0.788, 1.334, -6.738], [0.988, 4.305, -6.719], [0.762, 7.281, -6.741], [0.006, 2.858, -5.893], [2.487, 7.217, -5.89], [4.979, 0.007, -5.318], [2.498, 4.308, -5.282], [1.725, 8.503, -4.487], [4.226, 1.566, -4.494], [1.514, 2.877, -4.478], [4.234, 4.191, -4.492], [1.74, 5.881, -4.486], [4.008, 7.198, -4.503], [2.492, 1.439, -3.657], [0.0, 5.755, -3.657], [0.0, 2.878, -3.064], [2.492, 7.194, -3.064], [0.757, 4.445, -2.24], [3.249, 2.75, -2.24], [0.979, 1.439, -2.24], [3.249, 0.128, -2.24], [0.757, 7.066, -2.24], [3.471, 5.755, -2.24], [2.492, 4.316, -1.417], [0.0, 0.0, -1.417], [2.492, 1.439, -0.823], [0.0, 5.755, -0.823], [4.228, 1.311, 0.0], [1.736, 3.006, 0.0], [4.005, 4.316, 0.0], [1.736, 5.627, 0.0], [4.228, 7.322, 0.0], [1.513, 8.633, 0.0], [0.0, 2.878, 0.823], [2.492, 7.194, 0.823], [2.492, 4.316, 1.417], [4.984, 8.633, 1.417], [3.249, 5.884, 2.24], [0.757, 4.188, 2.24], [3.471, 2.878, 2.24], [0.757, 1.567, 2.24], [3.249, 8.505, 2.24], [0.979, 7.194, 2.24], [0.0, 5.755, 3.064], [2.492, 1.439, 3.064], [0.0, 2.878, 3.657], [2.492, 7.194, 3.657], [1.695, 2.753, 4.544], [4.27, 4.461, 4.518], [1.58, 5.744, 4.613], [4.26, 7.064, 4.535], [1.706, 0.096, 4.539], [3.964, 1.473, 4.498], [2.56, 4.268, 5.281], [4.932, 8.693, 5.293], [0.022, 5.763, 5.855], [2.456, 1.423, 5.926], [3.454, 8.6, 6.698], [3.211, 3.027, 6.707], [0.74, 1.263, 6.757], [3.352, 5.658, 6.933], [0.748, 7.148, 7.037], [0.803, 4.402, 7.011], [2.542, 7.252, 7.69], [4.917, 2.787, 7.797], [2.442, 4.219, 8.125], [0.041, 0.013, 8.18], [4.141, 1.447, 8.89], [0.001, 5.674, 8.801], [1.457, 2.888, 8.996], [3.956, 7.333, 9.104], [3.996, 4.013, 9.153], [1.675, 8.457, 9.174], [1.918, 5.777, 9.202], [2.491, 1.537, 9.905], [2.525, 7.044, 10.704], [3.776, 4.164, 11.248], [4.984, 8.466, 11.711], [0.092, 2.179, 11.842], [0.049, 6.038, 12.126], [2.356, 0.998, 12.783], [2.399, 5.348, 13.129], [3.631, 3.142, 13.737], [3.631, 7.576, 13.805], [1.226, 7.545, 13.887], [1.223, 3.192, 13.871], [4.909, 1.042, 14.424], [4.842, 5.341, 14.755], [2.43, 6.628, 16.036], [4.898, 7.74, 16.062], [2.42, 1.02, 16.068], [2.438, 4.082, 15.992], [4.902, 2.963, 16.029], [4.905, 5.357, 17.35], [4.914, 1.039, 17.835], [3.66, 7.516, 18.267], [1.171, 7.515, 18.26], [1.17, 3.194, 18.221], [3.663, 3.194, 18.217], [2.412, 5.359, 18.57], [2.423, 1.041, 19.101], [4.902, 2.355, 20.393], [2.418, 3.525, 20.41], [4.909, 5.352, 20.393], [4.903, 8.35, 20.446], [2.41, 7.195, 20.485]]}, "structure_relaxed_in_r2scan": {"lattice_angstrom": [[4.984, 0.0, 0.0], [0.0, 8.633, 0.0], [2.413, 4.076, 34.87]], "species": ["Zn", "Zn", "Zn", "Zn", "Zn", "Zn", "Zn", "Zn", "Sc", "Zn", "Zn", "O", "O", "O", "O", "O", "O", "Sc", "Ga", "Ga", "Ga", "O", "O", "O", "O", "O", "O", "Ga", "Ga", "Ga", "Ga", "O", "O", "O", "O", "O", "O", "Ga", "Ga", "Ga", "Ga", "O", "O", "O", "O", "O", "O", "Ga", "Ga", "Ga", "Ga", "O", "O", "O", "O", "O", "O", "Ga", "Ga", "Ga", "Ga", "O", "O", "O", "O", "O", "O", "Ga", "Ga", "Ga", "Ga", "O", "O", "O", "O", "O", "O", "Ga", "Ga", "Ga", "Ga", "O", "O", "O", "O", "O", "O", "Ga", "Ga", "Ga", "Ga", "O", "Sc", "O", "O", "O", "O", "O", "Sc", "Sc", "Zn", "Zn", "Zn", "Zn", "Zn", "Zn", "Zn", "Zn", "Zn", "Zn", "Zn", "Zn", "Zn", "Zn", "Sc", "Zn", "Zn", "Zn", "Zn", "Zn", "Zn", "Zn", "Zn", "Zn", "Zn", "Zn", "Zn", "Sc", "Zn", "Zn"], "cartesian_positions_angstrom": [[0.017, 5.608, -13.199], [0.024, 1.292, -12.417], [3.733, 7.832, -12.212], [1.258, 7.804, -12.185], [3.734, 3.421, -12.124], [2.512, 5.618, -12.116], [1.271, 3.43, -12.106], [2.504, 1.518, -10.578], [0.002, 5.667, -10.293], [2.476, 7.201, -9.875], [0.028, 2.845, -9.812], [1.745, 0.201, -9.171], [3.956, 1.432, -9.115], [4.224, 7.006, -9.055], [1.516, 5.702, -8.963], [1.773, 2.8, -8.968], [4.186, 4.436, -8.943], [0.01, 0.02, -8.228], [2.49, 4.301, -8.114], [2.497, 1.469, -7.685], [4.981, 5.726, -7.495], [3.417, 0.022, -6.721], [3.258, 2.997, -6.712], [3.246, 5.636, -6.707], [0.789, 1.327, -6.706], [0.98, 4.312, -6.688], [0.759, 7.281, -6.694], [0.003, 2.86, -5.902], [2.49, 7.212, -5.892], [4.98, 0.006, -5.33], [2.496, 4.309, -5.296], [1.721, 8.501, -4.456], [4.231, 1.564, -4.466], [1.515, 2.883, -4.451], [4.227, 4.188, -4.461], [1.743, 5.876, -4.453], [4.006, 7.202, -4.47], [2.492, 1.439, -3.657], [0.0, 5.755, -3.657], [0.0, 2.878, -3.064], [2.492, 7.194, -3.064], [0.757, 4.445, -2.24], [3.249, 2.75, -2.24], [0.979, 1.439, -2.24], [3.249, 0.128, -2.24], [0.757, 7.066, -2.24], [3.471, 5.755, -2.24], [2.492, 4.316, -1.417], [0.0, 0.0, -1.417], [2.492, 1.439, -0.823], [0.0, 5.755, -0.823], [4.228, 1.311, 0.0], [1.736, 3.006, 0.0], [4.005, 4.316, 0.0], [1.736, 5.627, 0.0], [4.228, 7.322, 0.0], [1.513, 8.633, 0.0], [0.0, 2.878, 0.823], [2.492, 7.194, 0.823], [2.492, 4.316, 1.417], [4.984, 8.633, 1.417], [3.249, 5.884, 2.24], [0.757, 4.188, 2.24], [3.471, 2.878, 2.24], [0.757, 1.567, 2.24], [3.249, 8.505, 2.24], [0.979, 7.194, 2.24], [0.0, 5.755, 3.064], [2.492, 1.439, 3.064], [0.0, 2.878, 3.657], [2.492, 7.194, 3.657], [1.709, 2.764, 4.507], [4.25, 4.467, 4.484], [1.556, 5.746, 4.551], [4.26, 7.071, 4.497], [1.704, 0.104, 4.505], [3.974, 1.459, 4.466], [2.54, 4.291, 5.3], [4.939, 8.688, 5.303], [0.014, 5.771, 5.844], [2.47, 1.434, 5.923], [3.457, 8.604, 6.66], [3.232, 3.035, 6.665], [0.746, 1.281, 6.718], [3.334, 5.673, 6.846], [0.745, 7.178, 6.972], [0.862, 4.402, 6.912], [2.539, 7.266, 7.695], [4.942, 2.816, 7.776], [2.471, 4.244, 8.094], [0.048, 0.045, 8.175], [4.126, 1.481, 8.831], [0.044, 5.734, 8.833], [1.494, 2.909, 8.942], [3.97, 7.371, 9.064], [4.062, 4.059, 9.042], [1.692, 8.469, 9.097], [1.973, 5.812, 9.127], [2.49, 1.549, 9.902], [2.611, 7.05, 10.758], [3.723, 4.125, 11.193], [5.151, 8.353, 11.772], [-0.442, 1.992, 11.905], [0.12, 5.905, 12.16], [2.277, 0.91, 12.795], [2.47, 5.29, 13.173], [3.448, 3.006, 13.982], [3.672, 7.511, 13.808], [1.275, 7.458, 13.962], [1.046, 3.241, 13.61], [4.977, 1.007, 14.362], [4.753, 5.276, 14.777], [2.492, 6.588, 16.068], [4.919, 7.747, 16.072], [2.44, 0.985, 16.131], [2.339, 4.059, 16.013], [4.94, 2.89, 16.042], [4.935, 5.326, 17.357], [4.927, 1.023, 17.939], [3.683, 7.495, 18.289], [1.204, 7.498, 18.274], [1.177, 3.173, 18.274], [3.672, 3.182, 18.249], [2.429, 5.343, 18.586], [2.439, 1.029, 19.139], [4.902, 2.351, 20.462], [2.437, 3.533, 20.458], [4.924, 5.352, 20.543], [4.922, 8.374, 20.471], [2.431, 7.162, 20.518]]}}], "notes_on_the_results": {"notes": ["in cell 1 one or more of the contact's atoms have at least four O neighbours, as in their oxide, which the mixed layer's thickness can miss; the barrier is that of this reacted interface", "in cell 1 the two interfaces together hold much more O than the semiconductor's formula gives, as the search could add and remove atoms; a real contact with less O to draw on could have another barrier", "at electron barriers under 0.27 eV the Fermi level is inside r²SCAN's own conduction band, whose electrons may hold the barrier up", "a negative interface energy may mean that the two crystals gain by reacting, or may come from where a free chemical potential was put in its range. The barrier is that of the arrangements found, and another search could give a different one", "the search could add or remove atoms at the chemical potentials given, as if from a reservoir, and the interface energy includes what that gained; had the two crystals been their only source, with pure elements left over, the same cells would give 0.34 J/m², or less if those elements reacted in turn"]}, "run_times": ["structure search with the learned potential PET-MAD (130 atoms): 563 s on 16 vCPUs (Intel Xeon).", "r²SCAN relaxation in our DFT code (130 atoms): 171 s on 16 vCPUs (AMD EPYC).", "r²SCAN single point in our DFT code (130 atoms): 575 s on 16 vCPUs (AMD EPYC)."]}